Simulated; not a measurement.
{"formula": "CuI", "space_group": "F-43m", "property": "refractive index and optical absorption", "method": {"name": "r²SCAN+rVV10 by independent particles, moved to HSE06's gap, without excitons, local fields, phonons or spin–orbit coupling", "program": "dft", "known_error": "In our tests on 54 crystals with direct gaps over 1.2 eV, it missed the refractive index measured below the gap by 3% on average, while Abbe numbers were about a quarter too high, and absorption near the edge was often only half the measured."}, "notes": ["The onsets share the error of HSE06's gap. In our tests on 80 compounds of Cu or Ag, HSE06 missed the measured gap by 0.35 eV on average, and was usually too narrow.", "The remaining notes are on the crystal's structure and ground state.", "A real form can lie above another if it is made at high pressure or temperature. DFT can also misrank two forms, as r²SCAN puts rutile above anatase, and hcp Co above bcc.", "r²SCAN binds monovalent Cu in halides too weakly against divalent Cu and the metal, by 0.3 to 0.5 eV for each Cu atom in our tests against measurement. So it makes the real CuCl, CuBr and CuI unstable, and halides with less Cu too stable.", "r²SCAN+rVV10 puts Cu's and Ag's filled d levels too high, so such a compound's gap is typically 1 to 2 eV too narrow, and can close.", "With spin–orbit coupling a gap in r²SCAN+rVV10 is usually too narrow, so it needn't be nearer the real one than the gap without."], "caution": "Some of these results are doubtful; see the notes after them.", "values": {"refractive_index_at_long_wavelengths": 2.31, "electronic_permittivity": 5.32, "refractive_index_at_589_nm": 2.42, "abbe_number": null, "onset_of_direct_absorption_at_1_per_μm_eV": 2.74, "onset_above_band_gap_eV": 0.03, "onset_of_direct_absorption_at_10_per_μm_eV": 4.04, "direct_absorption_at_589_nm_per_μm": 0, "efficiency_of_an_ideal_solar_cell_0.5_μm_thick_by_direct_absorption_percent": 7.7}, "measured": ["The measured electronic permittivity is 4.84 (quoted by Vardeny and Brafman, Physical Review B, 1980).", "The measured refractive index is 2.313, for light of 671 nm (assessed by Fleischer et al., U.S. Geological Survey Bulletin 1627, 1984).", "An index that is measured with visible or near-infrared light lies above its long-wavelength limit, and the more so the nearer the light is to the gap.", "Measured: electronic permittivity 5.5 (zincblende).", "Measured: electronic permittivity 5.5 (optical dielectric constant).", "Measured: refractive index 2.346 (marshite, at 589 nm, natural crystal).", "Measured: refractive index 2.346 (at 589 nm, 298 K)."], "structure": {"cell": {"a": 5.981}, "sites": [["Cu", "4a", 0, 0, 0], ["I", "4c", 0.25, 0.25, 0.25]], "relaxed_in": "r²SCAN+rVV10", "starting_structure": "a measured one from the Crystallography Open Database"}, "ground_state": {"method": "r²SCAN+rVV10", "program": "dft", "energy_above_hull_meV_per_atom": 26, "magnetic_order": "none"}, "notes_on_the_results": {"notes": ["Every transition is moved up by 1.04 eV, which makes the least direct gap 2.72 eV, as in HSE06. That is also its band gap.", "The transition across r²SCAN+rVV10's least direct gap, at Γ, is allowed: its Kane energy 2|p|²/m is 5.02 eV, as a mean over polarisations. That is summed over the 3 transitions within about 0.03 eV of the lowest.", "Up to 10 eV, the mean ε₂, smoothed by 0.1 eV, has peaks of 3.9 at 4.5 eV, 11 at 5.7 eV, 7.2 at 7.3 eV and 11 at 8.6 eV.", "The index rises by 0.1140 from 656 to 486 nm, for an Abbe number of 12.5, which doesn't count, since the crystal absorbs at or near those wavelengths.", "Sunlight (AM1.5G) offers 3.8 mA/cm² above the band gap of 2.72 eV, of which a film 500 nm thick on a mirror, with no reflection at its front, absorbs 3.5. With only the radiative loss of a perfect absorber with that gap, a film's efficiency would be 7.7%.", "Spin–orbit coupling, which is left out, narrows the least direct gap by 0.23 eV, and may move the onsets by as much.", "The remaining notes are on the crystal's structure and ground state.", "Another structure of this formula, one from the Materials Project in space group P3m1, lies 12 meV per atom below the crystal."]}, "run_times": {"this_property": ["HSE06 single point with band energies (2 atoms, 6×6×6 k-mesh, bands at 1 k-point): 12 s on 16 vCPUs (AMD EPYC).", "r²SCAN+rVV10 single point with independent-particle optics (2 atoms, 7×7×7 k-mesh, 29 bands, k·p interpolation between the k-points): 12 s on 4 vCPUs (Intel Xeon 6975P-C).", "r²SCAN+rVV10 single point with independent-particle optics (2 atoms, 7×7×7 k-mesh, 1 k-point for the optics, 5 empty bands): 4 s on 4 vCPUs (AMD EPYC 9R45).", "Together these used 4.3 vCPU-minutes."]}}